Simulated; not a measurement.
{"what": "the O 1s, Zr 3d and Ti 2p XPS lines at a defect", "defect": "interstitial O", "place": "1.5 Å from the electrode's outer plane at interface 2", "stack": "orthorhombic Hf₀.₅Zr₀.₅O₂ between TiN(111) electrodes with 5.6 more O per nm²", "series": ["XPS lines: Interstitial O, in a stack of orthorhombic Hf₀.₅Zr₀.₅O₂ between TiN(111) electrodes with 5.6 more O per nm², by its depth", "XPS lines: Interstitial O at the interface, for orthorhombic Hf₀.₅Zr₀.₅O₂ between electrodes, by the electrode", "XPS lines: Interstitials at interface 2, in a stack of orthorhombic Hf₀.₅Zr₀.₅O₂ between TiN(111) electrodes with 5.6 more O per nm², by the element"], "model": "The clean cell has 374 atoms and an area of 160 Å², with sides of 15.2 and 10.5 Å. It repeats the electrode and the oxide with no vacuum, so it's a shorted capacitor with two interfaces, whose outer planes of metal are 18.1 Å apart. The electrode is 7 atomic planes of rock-salt TiN(111), ending in Ti. It's strained by +1.6% and +1.3% in the plane, to fit the oxide, which has r²SCAN's lattice. The oxide has 9 O atoms beyond its formula for each interface. Its interior is polarised across the layers, from interface 2 towards interface 1, and its planes of Hf and Zr alternate. From interface 1 to 2, its planes of 12 cations have 20, 24, 25, 24, 24, 24 and 21 O atoms before, between and after them. The oxide's first layer at interface 1 is polarised the other way, which makes a head-to-head wall about 5 Å in, with an extra O atom. The learned potential PET-MAD annealed its faces from 2200 K, with springs that kept the electrode whole and the layers from mixing. r²SCAN took the lowest of 3 such stacks, tried 14 local disturbances on it (none of the last round lowered it by over 0.06 eV), and relaxed its atoms and period. It is one model, and a real interface has many structures. The Zr atoms at the head-to-head wall can trap electrons, which then count in the charge state of a defect beside them.", "method": "XPS binding energies by ΔSCF in VASP 6.6.1, with plane waves to 420 eV and PAW potentials, in the meta-GGA r²SCAN, the meta-GGA LAK and the GGA PBEsol, each self-consistent. A binding energy is the total energy with one core electron taken from one atom, less the ground state's, with the atoms held. The valence electrons relax about the hole. The hole is spherical and has no spin, and the other core electrons are frozen, so there are no multiplets, spin–orbit splittings, satellites or widths. The structures were relaxed beforehand in our DFT code's r²SCAN. The runs have the one k-point (¼, ¼, 0), 0.2 eV of Gaussian smearing and no spin. The electron goes to the Fermi level, so the cell stays neutral. The hole's periodic images are removed by this study's own model of a Gaussian charge between grounded plates, with the oxide's calculated optical permittivity. The metal's electrons screen the hole, partly on its own atom, whose gain is counted in the bands within about 1 eV of the Fermi level. Holes are made only in the metal and within about 5.5 Å of it, since in so small a cell a further one and its images can pull the oxide's conduction band down to the Fermi level. The defect has the lowest form that a search found near its site, from starts that were built by rule or proposed by learned potentials. It's named as it was built, and its bonds show what it became. Only a few of the added and near atoms have a hole. Most near ones were picked for a bond to an added atom or for the largest change of their potential in our DFT code, so they aren't typical. The Fermi level sets its charge. Its own images are removed by that model too, with the static permittivity and a charge that is fitted to the far atoms' levels. The PAW files are Hf_sv_GW, N, O, Ti_sv and Zr_sv. Where mixing didn't settle, a run went on by direct minimisation, and any error from FEXCP is that first try's.", "known_errors": "Against measurements, this study's HSE06 values (r²SCAN's at metals) were off on average by 0.32 eV (28.4%) in 55 shifts of atoms at interfaces or defects (with the right sign in 50 of the 51 of 0.3 eV or more), 0.33 eV (12.1%) in 16 shifts between layers (with the right sign in 16 of the 16 of 0.3 eV or more) and 0.42 eV (42% of a typical shift of 1 eV) in 38 lines counted from another element's or from a metal's Fermi level. Our marks are 25% with nine right signs in ten for each of the first two groups, and 0.5 eV for the third. By those, the first misses. Without GeO₂'s values, whose miss led us to change Ge's PAW file, the first group was 0.29 eV (26.6%) off, and the first misses. 49 more measured values have no calculated one. A measured peak's assignment to a bonding is itself often inferred, and some were measured on another shell, as Ga's and Ge's 3d. Of the shifts in the first two groups, O's 12 were 0.50 eV (32.1%) off. As a test of the frozen core, HSE06's shifts between gas molecules were set against all-electron ΔSCF in PySCF: O 1s was, on average over 15 shifts, 0.02 eV (1%) off; Zr 3d was, in one shift, 0.09 eV (4%) too large; Ti 2p was, in one shift, 0.29 eV (7%) too large. The oxide's binding energies include this model's interface dipole, and are probably too high: against 18 measurements, such stacks' barriers for electrons in our DFT code's HSE06 were 0.8 eV off on average (25%) with oxidised interfaces and 1.3 eV (42%) with stoichiometric ones, mostly too low. In r²SCAN, in two stacks on Ru, a 4 × 4 mesh of k-points lowered the metal's line by 0.12 to 0.13 eV, which can be most of a metal atom's shift, and six of the oxide's by up to 0.06 eV (6% of a shift of 1 eV). In four stacks, twice the area moved eight of the oxide's lines by −0.07 to +0.12 eV. It raised most those whose hole draws part of an electron into the oxide, as happens where the barrier is low. ", "notes": ["With the defect, O371 lies 1.8 Å from its own site in the clean stack; the added O375 has taken the site of O371; 5 bonds beyond the defect's own atoms have formed or broken, so the changes include a rearrangement of the stack.", "The oxide's first layer at interface 1 is polarised the other way, which makes a head-to-head wall about 5 Å in, with an extra O atom. The Zr atoms at the head-to-head wall can trap electrons, which then count in the charge state of a defect beside them.", "No value is given where the hole and its periodic images pull an empty level of the oxide down to the Fermi level, and so draw electrons from the metal, which sudden photoemission need not do. That is so in r²SCAN, LAK and PBEsol for Zr199 in the clean stack, Zr193 in the clean stack, Zr194 in the clean stack, O186 in the clean stack and O174 in the clean stack, and in r²SCAN for Zr334 in the clean stack.", "A hole within 3.5 Å of the metal can take much of an electron from it. Its value is then that of this well-screened state, which lies up to about 1 eV under the poorly screened one, may hold only part of the line's intensity, and doesn't count in a mean line. That is so in LAK and PBEsol for Zr334 in the clean stack, and in r²SCAN, LAK and PBEsol for Zr334 with the defect."], "conventions": "A shift is positive where the binding energy is higher, and counts from a layer's mean line in the clean stack: O 1s and Zr 3d from that of the orthorhombic Hf₀.₅Zr₀.₅O₂ and Ti 2p from that of the electrode. A mean line is that of the layer's regular inner atoms, with their mean initial state and the mean screening of up to three of them. In the oxide they are those 3 to 5.5 Å from the metal, which screens them more than it would a thick film, and so unevenly that this zero is uncertain by a few tenths of an eV. A shift's initial-state part is that of the core's Kohn–Sham level in the ground state, and its final-state part is the rest, which comes from how the hole is screened. Each binding energy is calculated as a difference from the same line in a gas, and put on an absolute scale by the measured O 1s at 539.9 eV in H₂O (as given in Huang, J. Chem. Theory Comput., 20, 7990, 2024) and Ti 2p₃/₂ at 465.4 eV in TiCl₄ (as given in Kahk, Faraday Discuss., 236, 364, 2022). A shift uses no measured value. Bader charges are our DFT code's, in r²SCAN, without the hole. Atoms keep their numbers in the clean stack. A depth counts from the plane that divides two layers, which an interface's own atoms can lie on either side of. Added atoms follow the last. A change is an atom's binding energy with the defect, less its own in the clean stack. Places in Å count from the defect's centre, with z across the layers.", "mean_lines_of_the_clean_stack": [{"line": "Ti 2p", "layer": "electrode", "inner_atoms": 40, "of_which_a_hole_counts_in_the_mean": 1, "shift_eV": "the zero", "Ti 2p₃/₂ binding energy from the Fermi level, eV": {"r²SCAN": 455.15, "LAK": 455.02, "PBEsol": 455.59}, "standard_deviation_of_their_initial_state_shifts_in_PBEsol_eV": 0.03}, {"line": "Zr 3d", "layer": "orthorhombic Hf₀.₅Zr₀.₅O₂", "inner_atoms": 12, "of_which_a_hole_counts_in_the_mean": 0, "shift_eV": "the zero", "standard_deviation_of_their_initial_state_shifts_in_PBEsol_eV": 0.15}, {"line": "O 1s", "layer": "orthorhombic Hf₀.₅Zr₀.₅O₂", "inner_atoms": 49, "of_which_a_hole_counts_in_the_mean": 1, "shift_eV": "the zero", "O 1s binding energy from the Fermi level, eV": {"r²SCAN": 531.78, "LAK": 531.75, "PBEsol": 531.77}, "standard_deviation_of_their_initial_state_shifts_in_PBEsol_eV": 0.37, "part of the line that is screening by the other layers, in the continuum model, eV": -0.31}], "the_same_atoms_in_the_clean_stack": [{"atom": "Zr334", "place": "2.8 Å into the orthorhombic Hf₀.₅Zr₀.₅O₂ from the electrode's outer plane at interface 2", "bonds_angstrom": {"O322": 2.057, "O321": 2.09, "O371": 2.107, "O309": 2.142, "O345": 2.294, "O311": 2.323, "O347": 2.365}, "bader_charge": 2.65, "Zr 3d binding energy from the Fermi level, less that of gaseous ZrF₄ from the vacuum, eV": {"LAK": -8.93, "PBEsol": -8.89}}, {"atom": "Ti18", "place": "in the electrode's outer plane at interface 2", "bonds_angstrom": {"O346": 2.059, "N21": 2.091, "N36": 2.096, "N39": 2.098, "O374": 2.206, "O371": 2.299}, "bader_charge": 1.81, "Ti 2p shift, eV": {"r²SCAN": -0.01, "LAK": -0.01, "PBEsol": 0.01}, "parts_of_PBEsol's_shift_eV": {"initial_state": 0.22, "final_state": -0.21}, "Ti 2p₃/₂ binding energy from the Fermi level, eV": {"r²SCAN": 455.14, "LAK": 455.01, "PBEsol": 455.6}}, {"atom": "O371", "place": "1.3 Å outside the electrode's outer plane at interface 2", "bonds_angstrom": {"Zr334": 2.107, "Ti3": 2.12, "Ti19": 2.124, "Ti18": 2.299}, "bader_charge": -1.39, "O 1s shift, eV": {"r²SCAN": -0.72, "LAK": -0.69, "PBEsol": -0.68}, "parts_of_PBEsol's_shift_eV": {"initial_state": -0.11, "final_state": -0.57}, "O 1s binding energy from the Fermi level, eV": {"r²SCAN": 531.06, "LAK": 531.06, "PBEsol": 531.1}}], "with_the_defect": [{"place": "1.5 Å into the orthorhombic Hf₀.₅Zr₀.₅O₂ from the electrode's outer plane at interface 2", "new_bonds_angstrom": {"Ti3–O375": 2.01, "Ti18–O375": 2.2, "Zr333–O375": 2.18, "Zr334–O375": 2.28, "Zr341–O371": 2.13}, "broken_bonds_angstrom": {"Ti3–O371": 3.73, "Ti18–O371": 3.47, "Ti19–O345": 2.7, "Ti19–O348": 2.88}, "atoms_with_a_hole": [{"atom": "O375", "which": "added", "place": "1.5 Å into the orthorhombic Hf₀.₅Zr₀.₅O₂ from the electrode's outer plane at interface 2", "bonds_angstrom": {"Ti3": 2.013, "Zr333": 2.183, "Ti18": 2.198, "Zr334": 2.276}, "bader_charge": -1.35, "O 1s shift, eV": {"r²SCAN": -1.26, "LAK": -1.28, "PBEsol": -1.16}, "parts_of_PBEsol's_shift_eV": {"initial_state": -0.61, "final_state": -0.55}, "O 1s binding energy from the Fermi level, eV": {"r²SCAN": 530.52, "LAK": 530.47, "PBEsol": 530.61}, "its_gain_of_electrons_with_the_hole_in_r²SCAN": -0.02}, {"atom": "Zr334", "which": "bonded to the added O", "place": "2.8 Å into the orthorhombic Hf₀.₅Zr₀.₅O₂ from the electrode's outer plane at interface 2", "bonds_angstrom": {"O371": 2.006, "O322": 2.067, "O321": 2.184, "O309": 2.218, "O375": 2.276, "O311": 2.387, "O347": 2.434, "O345": 2.442}, "bader_charge": 2.63, "Zr 3d binding energy from the Fermi level, less that of gaseous ZrF₄ from the vacuum, eV": {"r²SCAN": -9.23, "LAK": -9.2, "PBEsol": -9.11}, "its_gain_of_electrons_with_the_hole_in_r²SCAN": 0.85, "change_eV": {"LAK": -0.27, "PBEsol": -0.21}, "parts_of_PBEsol's_change_eV": {"initial_state": -0.41, "final_state": 0.2}}, {"atom": "Ti18", "which": "bonded to the added O", "place": "in the electrode's outer plane at interface 2", "bonds_angstrom": {"O346": 2.043, "N21": 2.072, "N39": 2.12, "N36": 2.139, "O374": 2.168, "O375": 2.198}, "bader_charge": 1.85, "Ti 2p shift, eV": {"r²SCAN": 0.07, "LAK": 0.07, "PBEsol": 0.07}, "parts_of_PBEsol's_shift_eV": {"initial_state": 0.29, "final_state": -0.22}, "Ti 2p₃/₂ binding energy from the Fermi level, eV": {"r²SCAN": 455.22, "LAK": 455.09, "PBEsol": 455.67}, "change_eV": {"r²SCAN": 0.08, "LAK": 0.08, "PBEsol": 0.06}, "parts_of_PBEsol's_change_eV": {"initial_state": 0.07, "final_state": -0.01}}, {"atom": "O371", "which": "2.5 Å from the defect's centre", "place": "1.9 Å into the orthorhombic Hf₀.₅Zr₀.₅O₂ from the electrode's outer plane at interface 2", "bonds_angstrom": {"Ti19": 1.912, "Zr334": 2.006, "Zr341": 2.126}, "bond_angles_degrees": [110, 115, 125], "bader_charge": -1.27, "O 1s shift, eV": {"r²SCAN": -1.61, "LAK": -1.62, "PBEsol": -1.52}, "parts_of_PBEsol's_shift_eV": {"initial_state": -1.17, "final_state": -0.35}, "O 1s binding energy from the Fermi level, eV": {"r²SCAN": 530.17, "LAK": 530.13, "PBEsol": 530.26}, "its_gain_of_electrons_with_the_hole_in_r²SCAN": -0.01, "change_eV": {"r²SCAN": -0.89, "LAK": -0.92, "PBEsol": -0.84}, "parts_of_PBEsol's_change_eV": {"initial_state": -1.06, "final_state": 0.22}}], "near_atoms_angstrom": {"O375": [0.0, 0.0, 0.0], "Ti3": [0.89, 1.05, 1.47], "Zr333": [1.56, -0.83, -1.28], "Ti18": [-0.62, -1.55, 1.43], "Zr334": [-0.79, 1.73, -1.25], "O322": [0.77, 0.82, -2.24], "O371": [-2.36, 0.86, -0.35], "O352": [2.57, 0.13, 0.31], "O374": [0.89, -2.5, 0.19], "N21": [0.86, -0.73, 2.62], "O346": [-2.1, -1.95, 0.07], "O347": [0.89, 2.76, 0.19], "Ti19": [-2.24, 1.06, 1.55], "O323": [0.16, -1.85, -2.28], "O311": [-1.81, 0.13, -2.69], "N40": [-0.7, 1.92, 2.56], "Ti2": [2.41, -1.66, 1.58]}, "PBEsol's initial-state changes of the near atoms' lines, with no hole, eV": {"Ti3 2p": -0.01, "Zr333 3d": -0.18, "Ti18 2p": 0.07, "Zr334 3d": -0.41, "O322 1s": -0.21, "O371 1s": -1.06, "O352 1s": -0.19, "O374 1s": -0.21, "N21 1s": 0.0, "O346 1s": -0.25, "O347 1s": -0.03, "Ti19 2p": -0.35, "O323 1s": -0.13, "O311 1s": -0.4, "N40 1s": 0.08, "Ti2 2p": -0.01}}], "agreement_of_the_functionals_on_the_changes": {"margin": 0.1, "all methods": {"on_each_atom's_sign": {"agree": 2, "disagree": 0, "too_close_to_tell": 1}, "on_each_pair's_order": {"agree": 3, "disagree": 0}}, "PBEsol against LAK": {"on_each_atom's_sign": {"agree": 2, "disagree": 0, "too_close_to_tell": 1}, "on_each_pair's_order": {"agree": 3, "disagree": 0}, "mean_difference": 0.04, "mean_absolute_difference_as_percent_of_the_mean_size": 12.6, "mean_absolute_difference_in_changes_between_atoms_as_percent_of_their_mean_size": 10.0}, "r²SCAN against LAK": {"on_each_atom's_sign": {"agree": 1, "disagree": 0, "too_close_to_tell": 1}, "on_each_pair's_order": {"agree": 1, "disagree": 0}, "mean_difference": 0.015, "mean_absolute_difference_as_percent_of_the_mean_size": 3.0, "mean_absolute_difference_in_changes_between_atoms_as_percent_of_their_mean_size": 3.0}}, "median minutes for one hole on 32 CPUs, with each functional starting from the last one's orbitals": {"PBEsol": 21.7, "r²SCAN": 20.5, "LAK": 18.2}, "run_times": ["single points of the ground state in VASP, in PBEsol, then r²SCAN, then LAK, 2 runs (374 to 375 atoms): 4,543 to 4,653 s each on 32 vCPUs (AMD EPYC).", "single points with a core hole in VASP, in PBEsol, then r²SCAN, then LAK, 14 runs (374 to 375 atoms): 2,725 to 10,112 s each on 32 vCPUs (AMD EPYC, Intel Xeon)."]}